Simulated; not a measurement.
{"formula": "Mn6O7F5", "space_group": "P1", "property": "effective masses", "method": {"name": "r²SCAN+U without spin–orbit coupling or phonons, as the bare bands' conductivity masses, averaged over each edge's carriers at 300 K", "program": "The DFT code and BoltzTraP2 26.3.1", "known_error": "We have no test on magnets, whose masses depend strongly on the functional and the U."}, "notes": ["A carrier's mass is the harmonic mean over directions.", "The distance to the next band is the least at one k-point, among the states within 0.1 eV of the edge.", "The moments are held in their order, which a real crystal may have lost at 300 K. Another order, even of nearly the same energy, can halve or double a heavy mass.", "Values are capped at 50 mₑ. A heavier mass is only rough, and the interpolation's noise can make it far too light.", "These masses can depend strongly on the U, and with the same U two codes differed by a quarter in one of our tests. Real carriers in such a crystal may hop as small polarons, which are left out.", "The remaining notes are on the crystal's structure and ground state.", "In our tests on oxides, the gap in r²SCAN with a U missed measured ones by 0.5 eV on average, and was about as often too wide as too narrow.", "r²SCAN+U can choose the wrong magnetic order, or give one to a crystal that really has none."], "caution": "Some of these results are doubtful; see the notes after them.", "structure": {"cell": {"a": 4.584, "b": 4.595, "c": 9.072, "alpha": 91.2, "beta": 90.35, "gamma": 93.6}, "sites": [["Mn", "1a", 0, 0, 0], ["Mn", "1a", 0.0143, 0.9887, 0.6501], ["Mn", "1a", 0.4796, 0.5203, 0.5031], ["Mn", "1a", 0.5072, 0.4966, 0.8282], ["Mn", "1a", 0.5322, 0.4659, 0.1527], ["Mn", "1a", 0.9782, 0.9592, 0.3267], ["O", "1a", 0.1868, 0.7972, 0.4918], ["O", "1a", 0.2967, 0.3163, 0.6586], ["O", "1a", 0.3264, 0.2856, 0.9925], ["O", "1a", 0.6777, 0.6661, 0.3313], ["O", "1a", 0.6837, 0.7064, 0.6559], ["O", "1a", 0.7138, 0.6884, 0.9857], ["O", "1a", 0.8197, 0.1609, 0.1678], ["F", "1a", 0.1917, 0.8102, 0.8351], ["F", "1a", 0.2183, 0.7593, 0.1654], ["F", "1a", 0.2806, 0.2849, 0.3423], ["F", "1a", 0.7627, 0.2173, 0.4938], ["F", "1a", 0.8228, 0.187, 0.8085]], "relaxed_in": "r²SCAN+U (U = 1.7 eV on Mn)", "starting_structure": "a calculated one from the Materials Project"}, "values": {"electron_mass_mₑ": 1.3, "electron_masses_by_direction_mₑ": {"at 16° from [1−10]": 0.51, "at 16° from [110]": 2.7, "along c": "over 50"}, "electron_density_of_states_mass_mₑ": 1.8, "effective_density_of_conduction_states_at_300_K_per_cm3": 6.2e+19, "distance_to_the_next_conduction_band_of_its_spin_eV": 0.45, "hole_mass_mₑ": 2.4, "hole_masses_by_direction_mₑ": {"at 11° from b": 1.2, "at 11° from the normal to the bc plane": 2.2, "along c": "over 50"}, "hole_density_of_states_mass_mₑ": 3.7, "effective_density_of_valence_states_at_300_K_per_cm3": 1.8e+20, "distance_to_the_next_valence_band_of_its_spin_eV": 0.3}, "ground_state": {"method": "r²SCAN+U", "program": "dft", "energy_above_hull_meV_per_atom": 51, "magnetic_order": "antiferromagnetic", "kind_of_order_is_decided_in_this_method": false}, "notes_on_the_results": {"notes": ["Electrons: 0.51 mₑ at 16° from [1−10], 2.67 at 16° from [110] and 17000 along c, with a harmonic mean of 1.29. Their density-of-states mass, with all bands and valleys, is 1.82 mₑ. At the edge's own wavevector, the next band of its spin lies 0.91 eV higher. Among the states within 0.1 eV of the edge, that vertical distance falls to about 0.45 eV.", "Holes: 1.25 mₑ at 11° from b, 2.24 at 11° from the normal to the bc plane and over 100000 along c, with a harmonic mean of 2.41. Their density-of-states mass, with all bands and valleys, is 3.67 mₑ. At the edge's own wavevector, the next band of its spin lies 0.51 eV lower. Among the states within 0.1 eV of the edge, that vertical distance falls to about 0.30 eV.", "The gap of these bands, 0.11 eV, is well under HSE06's, 1.05, but HSE06 can overstate the gaps of such compounds, so either may be the nearer.", "The real crystal may be a metal, without these band edges.", "The magnetic cell is twice as large as the crystal's primitive cell. That folds the bands, so the next band can be the same one, brought from another wavevector.", "The remaining notes are on the crystal's structure and ground state.", "The crystal's relaxation began in space group C2 with 18 atoms in the primitive cell, and didn't keep that symmetry.", "Another structure of this formula, one from the Materials Project in space group Cm, lies 24 meV per atom below the crystal.", "The magnetic order is undecided, since the order that was lowest in rougher runs has no final run on this structure.", "The pattern of the opposed spins is in doubt, since the order that was lowest in rougher runs seems to lack a change of structure by which the ground state gained."]}, "run_times": {"this_property": ["r²SCAN+U single point with band energies, 6 runs (36 atoms, 256 k-points, spin-polarised): from 4.8 min (bands at 2 k-points) to 10 min (bands at 299 k-points) on 16 vCPUs (Intel Xeon), summing to 43 min.", "BoltzTraP2, band interpolation and Boltzmann transport (36 atoms, 8 bands, 602 irreducible k-points): 6 s on 4 vCPUs (AMD EPYC).", "Together these used 11 vCPU-hours."]}}